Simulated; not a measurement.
{"formula": "Cs2BeTiS4", "space_group": "Fddd", "property": "refractive index and optical absorption", "method": {"name": "r²SCAN+rVV10 by independent particles, moved to HSE06's gap, without excitons, local fields, phonons or spin–orbit coupling", "program": "dft", "known_error": "In our tests on 54 crystals with direct gaps over 1.2 eV, it missed the refractive index measured below the gap by 3% on average, while Abbe numbers were about a quarter too high, and absorption near the edge was often only half the measured."}, "notes": ["The onsets share the error of HSE06's gap. In our tests on 150 semiconductors to which it gave 1 to 4 eV, HSE06 missed the measured gap by 0.3 eV on average, and was up to about 1 eV too narrow in ionic ones.", "The remaining notes are on the crystal's structure and ground state.", "The gap in r²SCAN+rVV10 is typically 20 to 30% too narrow, by our tests."], "values": {"refractive_index_at_long_wavelengths": 2.04, "electronic_permittivity": 4.14, "refractive_index_at_589_nm": 2.13, "refractive_index_at_589_nm_by_polarisation": {"along a": 2.27, "along b": 2.06, "along c": 2.05}, "birefringence_at_long_wavelengths": 0.173, "birefringence_at_589_nm": 0.223, "abbe_number": 15, "onset_of_direct_absorption_at_1_per_μm_eV": 3.5, "onset_above_band_gap_eV": 0.3, "onset_of_direct_absorption_at_10_per_μm_eV": 3.6, "direct_absorption_at_589_nm_per_μm": 0, "efficiency_of_an_ideal_solar_cell_0.5_μm_thick_by_direct_absorption_percent": 1.8}, "structure": {"origin_choice": 2, "cell": {"a": 5.495, "b": 13.768, "c": 24.595}, "sites": [["Cs", "16g", 0.125, 0.125, 0.4491], ["Be", "8a", 0.125, 0.125, 0.125], ["Ti", "8b", 0.125, 0.125, 0.625], ["S", "32h", 0.1111, 0.2869, 0.3258]], "relaxed_in": "r²SCAN+rVV10", "starting_structure": "a calculated one from the Alexandria database"}, "ground_state": {"method": "r²SCAN+rVV10", "program": "dft", "energy_above_hull_meV_per_atom": 7, "magnetic_order": "none"}, "notes_on_the_results": {"notes": ["Every transition is moved up by 0.79 eV, which makes the least direct gap 3.20 eV, as in HSE06. That is also its band gap.", "The transition across r²SCAN+rVV10's least direct gap, at Γ, is forbidden or nearly so: its Kane energy 2|p|²/m is under 0.01 eV. The first transition at that point whose mean Kane energy is 1 eV or more lies 0.34 eV higher.", "Some polarisation reaches 1 per μm at 3.26 eV, and at 4.11 eV all of them do, a spread of 0.85 eV. By axis, it is first reached at 3.26 eV along a, 3.87 eV along b and 4.11 eV along c. In between, the strongest absorption falls back to 1.5 per μm, at 3.46 eV.", "Up to 10 eV, the mean ε₂, smoothed by 0.1 eV, has peaks of 1.6 at 3.8 eV, 4.6 at 4.8 eV, 6.4 at 6.0 eV and 4.0 at 8.1 eV.", "Sunlight (AM1.5G) offers 1.1 mA/cm² above the band gap of 3.20 eV, of which a film 500 nm thick on a mirror, with no reflection at its front, absorbs 0.7. With only the radiative loss of a perfect absorber with that gap, a film's efficiency would be 1.8%."]}, "run_times": {"this_property": ["HSE06 single point with band energies (16 atoms, 30 k-points, bands at 4 k-points): 19 s on 32 vCPUs (Intel Xeon).", "r²SCAN+rVV10 single point with independent-particle optics (16 atoms, 40 k-points, 148 bands, k·p interpolation between the k-points): 81 s on 4 vCPUs (Intel Xeon).", "r²SCAN+rVV10 single point with independent-particle optics (16 atoms, 40 k-points, 1 k-point for the optics, 40 empty bands): 48 s on 4 vCPUs (Intel Xeon).", "Together these used 19 vCPU-minutes."]}}